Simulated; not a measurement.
{"formula": "GeTe", "space_group": "R3m", "property": "point defect", "of": {"defect": "interstitial Mn"}, "method": {"name": "r²SCAN+rVV10 supercell at one k-point, searched from several starting structures in PBEsol, corrected for its size, and set against HSE06's band edges, with the energies of the states that are stable or nearly so from a larger supercell of 100 atoms", "program": "VASP 6.6.1, with our DFT code for the band edges and the permittivity, and pydefect 0.10.1 for the correction", "known_error": "Twenty-nine levels of Ti to Cu, nearly all in tetrahedral semiconductors, were 0.2 eV from measured ones on average, but both in gaps of over 3.5 eV were 0.8 too high; formation energies were 0.5 eV off for Schottky and Frenkel pairs, nearly all in halides, and a like calculation of neutral oxygen vacancies was 0.8 eV off; those tests had no larger supercell. This method failed a later check on impurities in Ge, which was that check's only host with a gap under 1 eV. It missed 7 of 21 measured levels, and we allowed at most a fifth. With each missed one put at a band edge, it was off by 24% of the gap on average, and a guess of mid-gap by 23%. That leaves out 9 more, which it hadn't settled or hadn't been run for."}, "notes": ["Charges from +3 to −3 were calculated, in a supercell of 50 atoms whose images lie 10.8 Å apart. There, at one mean-value k-point, away from Γ, VASP relaxed 36 defect structures with PBEsol, and then, with r²SCAN+rVV10, the best at each charge that the defect held. A relaxation stops, often at its first step in the second functional, once it is predicted to gain under 4 meV more in the first or 8 meV in the second, and that gain is counted. One that runs out of steps may have up to 50 meV left. The size correction (after Kumagai and Oba) uses a static permittivity of 39 to 104 by axis.", "Where Mn has a partly filled d or f shell, its levels are less sure, since r²SCAN misplaces such a shell.", "Only its likeliest places were calculated, so a lower one may have been missed. Only the nearest neighbours are listed, so longer bonds may be left out.", "The remaining notes are on the crystal's structure and ground state.", "A real form can lie above another if it is made at high pressure or temperature. DFT can also misrank two forms, as r²SCAN puts rutile above anatase, and hcp Co above bcc.", "Without spin–orbit coupling, a narrow gap in r²SCAN+rVV10 of a compound of Sb, Te, Hg or Tl can be too wide as well as too narrow."], "caution": "Some of these results are doubtful; see the notes after them.", "values": {"host_band_gap_eV": 0.73, "stable_charges": [2, 1, 0], "further_charges_may_be_stable": true, "transition_levels": [{"charges": "+2/+1", "above_valence_band_eV": 0.32, "below_conduction_band_eV": 0.4}, {"charges": "+1/0", "above_valence_band_eV": null, "below_conduction_band_eV": null}], "formation_energy_with_fermi_level_at_valence_band_top_eV": {"+2": 1.39, "+1": 1.71, "0": null}, "formation_energy_with_fermi_level_in_mid_gap_eV": 2.07, "growth_for_these_energies": {"favours_the_defect": "most", "chemical_potentials_from_elements_at_0_K_eV": {"Mn": -1.1}, "in_equilibrium_with": ["elemental Ge", "solid MnGe₂Te₄ from Alexandria"]}, "unpaired_electrons": {"+2": 5, "+1": 4}, "capture_of_a_carrier": {"charge_before": 2, "captures": "electron", "zero_phonon_line_eV": 0.41, "relaxation_energy_eV": 0.13, "mean_phonon_energy_meV": 12, "huang_rhys_factor": null, "classical_barrier_to_nonradiative_capture_eV": null, "emission_peak_if_radiative_eV": 0.27, "emission_width_at_300_K_eV": 0.2}}, "structure": {"cell": {"a": 4.172, "c": 10.81}, "sites": [["Ge", "3a", 0, 0, 0], ["Te", "3a", 0, 0, 0.4677]], "relaxed_in": "r²SCAN+rVV10", "starting_structure": "a calculated one from the Materials Project"}, "ground_state": {"method": "r²SCAN+rVV10", "program": "our DFT code", "energy_above_hull_meV_per_atom": 24, "magnetic_order": "none"}, "notes_on_the_results": {"notes": ["Aligned by the mean electrostatic potential, HSE06's valence-band top lies 0.09 eV below r²SCAN+rVV10's, and its conduction-band bottom 0.12 eV above r²SCAN+rVV10's, whose gap is 0.52 eV with the supercell's settings. These values leave out spin–orbit coupling, which narrows the ground state's gap by 0.08 eV. Unless it is said below, a deep level stays put while those edges move, so its depth changes by that edge's shift.", "With r²SCAN+rVV10, VASP also relaxed the states that are stable or nearly so in a larger supercell, of 100 atoms whose images lie 14.0 Å apart, and corrected them likewise. That changed their energies by −0.02 eV at +2, +0.02 eV at +1 and +0.02 eV at 0. The results include those changes, while the structures, the relaxation that follows a capture and any other state's energy are the first cell's. Counting from the valence-band top, the first cell alone gave (+2/+1) at 0.27 eV; (+1/0) not settled.", "The level (+1/0) isn't given: a further electron may well be held like the one before it, but this method can't show how deeply. It isn't known whether the defect can turn negative.", "At a charge of +2, with five unpaired electrons and 90% of the atoms' spin on one Mn, it has 4 Te at 2.69 to 2.78 Å and 4 Ge at 2.77 to 2.89 Å. At a charge of +1, with four unpaired electrons and 88% of the atoms' spin on one Mn, it has 4 Te at 2.69 to 2.80 Å and 4 Ge at 2.71 to 2.81 Å.", "From its element at 0 K, whatever else that would form, it costs 1.10 eV less.", "At a charge of +2 the defect can capture an electron from the conduction-band bottom, which frees 0.41 eV. The atoms then move, by 2.8 amu^½ Å in mass-weighted distance, and give 0.13 eV to phonons, so the emission peaks at 0.27 eV. Of that relaxation, 0.02 eV is the correction for the cell's size, mostly for the ions' polarisation beyond it. The motion and its forces are only those within the cell. By the forces that set off that motion, the phonons' mean energy is 12 meV. That makes the band 0.10 eV wide at half its height in the cold, and 0.20 eV at 300 K. The classical barrier to capture and the Huang–Rhys factor are too sensitive to the small forces that were left on the initial structure to be given. Any error in HSE06's gap passes into these energies. Stiff modes rule the phonons' mean energy, so a Huang–Rhys factor made from it would be a lower bound. This isn't the light of a transition within Mn's own d or f shells, which wasn't calculated. In our tests in GaN, this method's emission peaks were 0.15 to 0.9 eV too low.", "These further numbers aren't settled. States at a charge of −1 and −2 aren't counted, since a carrier is too loosely held for this method to be trusted on its energy. If they are counted, then by r²SCAN+rVV10's own states, at +3, +2, +1, 0, −1, −2 and −3, (+1/−1) lies 0.05 eV below the conduction-band bottom, (−1/−2) lies 0.03 eV below the conduction-band bottom and (+1/0) lies 0.04 eV inside the conduction band. A carrier in a wide orbital is counted from its band edge there, and moves with it from r²SCAN to HSE06. The energy of so spread an electron depends on the cell. At its one k-point, the perfect crystal's lowest empty level lies 0.35 eV above the conduction-band bottom.", "These numbers aren't settled, and are only for information. With the Fermi level at the valence-band top, the formation energy came out at 2.43 eV or less at a charge of 0. A bound isn't a run's energy, but that of the next charge with a weakly bound carrier added.", "Elemental Mn is taken as antiferromagnetic, body-centred cubic δ-Mn. That came out below α-Mn, the real form at room temperature, in the collinear magnetic orders that we calculated.", "The remaining notes are on the crystal's structure and ground state.", "The crystal lies 24 meV per atom above another structure of this formula, one from Alexandria in space group R-3m, whose strongest bonds, judged by their lengths, form layers."]}, "run_times": {"this_property": ["Our DFT code, r²SCAN single point, 2 runs (2 atoms): 4 s (9×9×9 k-mesh) and 7 s (196 k-points) on 4 vCPUs (Intel Xeon).", "Our DFT code, r²SCAN single point with band energies, 4 runs (2 atoms): from 4 s (432 k-points, bands at 45 k-points) to 12 s (432 k-points, bands at 249 k-points) on 4 vCPUs, summing to 24 s.", "Our DFT code, HSE06 single point with band energies (2 atoms, 7×7×7 k-mesh, bands at 8 k-points): 24 s on 16 vCPUs (AMD EPYC).", "Our DFT code, r²SCAN DFPT Γ-point phonons, permittivity and Born charges with their ground state (2 atoms, 9×9×9 k-mesh, 18×18×18 k-mesh for the density and further k-points of its own for the field's response): 2.0 min on 4 vCPUs (AMD EPYC).", "pydefect, finite-size charge corrections, 44 runs: 1 to 3 s each on 4 vCPUs, summing to 99 s.", "Its runs, timed or not, include those on the perfect crystal, and any on an element, but not those behind its hull of competing phases."]}}